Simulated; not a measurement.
{"property": "core-level binding energies and their shifts (XPS)", "surface": "bare Rh(111)", "species": "SiH2 (silylene), adsorbed whole. Its Si is bonded to 3 Rh of the surface; 2 of its H are each bonded to 1 Rh of the surface.", "structure_from": "r²SCAN+rVV10 in our DFT code relaxed it, after a search with a learned potential. It's the lowest structure found in which the adsorbate stays whole, but the search also met a lower product of a reaction. In that functional it lies at -4.79 eV from the clean slab and the free adsorbate.", "series": ["Core levels after adsorption of SiHx on bare Rh(111), changing the number of H", "Core levels after adsorption of SiH2 on the close-packed faces of bare metals, changing the metal"], "slab": "The slab was cut from the bulk crystal, with 4 atomic layers. The lowest 2 are held at the bulk's places. Here its cell has 64 Rh, Si and 2 H in all, on 0.99 nm², which makes 1.01 of the added species per nm².", "definition": "A binding energy is the energy that takes one electron out of that atom's core shell, with the other electrons relaxed and the nuclei held, as in the main line of an X-ray photoelectron spectrum (XPS). It counts from the Fermi level. For a shift from a gas, the clean face's work function is added. A shift is this line less the other, so that a positive one is a higher binding energy. Its initial-state part is the change in the depth of the shell's Kohn–Sham level without a hole, and its final-state part is the rest, which is negative where the hole is better screened. Satellites, multiplets and vibrations are left out.", "method": "Plane-wave PAW DFT in VASP 6.6.1, in r²SCAN, RPBE and PBEsol, all on that one structure, with a cutoff of 450 eV, real-space projectors, Gaussian smearing of 0.15 eV, a Γ-centred 3×3 mesh, and the Coulomb kernel cut off across the vacuum. The PAW files are Rh, Si_GW and H. Each energy is the difference of two self-consistent total energies, with and without the hole (ΔSCF). The hole is spherical and has no spin, and the rest of the core is frozen. The runs have no spin. The electron goes to the Fermi level. Our own classical correction, for a charge and its mirror image with the calculated dipole, takes out the repulsion of the hole's periodic images. Charges are Bader's, from critic2, and count the hole's own. They're only a rough guide to a shift, since a hole makes its atom's basin swell, and the border between two atoms of one element moves easily. So a species' gain of Bader electrons overstates what the hole draws from the slab, most of all where its atom is bonded to the surface. A bond here is a distance within about 0.4 Å of the sum of two covalent radii. For H that is 0.3 Å, but one of the species' that bridges to the surface stays bonded until it's about a fifth further off than in the free molecule.", "scale": "The calculation gives only differences, so each functional is made to match one measured line of each element, which no shift depends on: Si 2p3/2 at 107.1 eV in SiH4 gas (our estimate from the 107.3 eV that Ozaki et al., 2016 give for Si 2p, which we take for the doublet's centre); Rh 3d5/2 at 307.2 eV from the Fermi level in rhodium (as given by the X-Ray Data Booklet).", "known_errors": "Our lab check was on faces of metals, clean and with atoms or small molecules. r²SCAN missed 19 measured shifts of the substrate's own top atoms by 0.07 eV on average, or 20% of their mean size (RPBE by 0.06 eV and PBEsol by 0.06 eV), and by 0.1 at most, and had the right sign in 15 of the 15 of 0.2 eV or more. It missed 34 binding energies by 0.20 eV on average, or 0.05% (RPBE by 0.26 eV and PBEsol by 0.27 eV), and by 0.7 at most. In a change of those from one species or surface to another it missed by 0.29 eV, or 23% of the changes' mean size. That met our own marks. It had no case like this one, with such a species on this sort of substrate, so these values' errors may be larger. On the molecules by which we chose the PAW files, r²SCAN's shifts differed on average from those of all-electron PySCF, whose whole core relaxes, by 0.18 eV for Si (7%; 6 molecules; 0.11 eV in the final-state part alone). No all-electron calculation has tested the frozen core of Rh. In tests on Al, Cu or Ru, a line moved by 0.02 eV on average and 0.07 at most with the holes twice as far apart, at the same coverage (6 holes, in PBEsol); by 0.01 eV on average and 0.02 at most with a finer k-mesh (6 holes, in PBEsol); by 0.04 eV on average and 0.14 at most with a cutoff of 600 eV and exact projectors (6 holes, in r²SCAN). At the top of a tall species the holes' distance moved one by 0.11 eV. No thicker slab of a metal was tested. No shift of a surface species from a free molecule was checked against measurements, and such a one also has the error of the face's vacuum level. The lines are for this coverage, and include the field of the species in the other cells. In three PBEsol tests outside metals, a quarter of the coverage moved a line by 0.14 to 0.37 eV, or 14 to 27% of the species' change to the vacuum level. A line also depends on its structure: bonds 0.02 Å shorter moved one molecule's Hf 4f by 0.22 eV.", "doubts_on_the_structure": ["It counts as whole, but has 2 Si–H bonds stretched by over 18%, and so has gone part of the way to a reaction."], "substrate": {"about": "Its own lines are of a hole in a supercell of 64 atoms of the bulk crystal, at the slab's calculated lattice. The scales' crystals have lattices of their own, so even a pure metal's line can differ a little from the one that sets its scale.", "binding_energy_eV": {"Rh 3d5/2": {"r²SCAN": 307.22, "RPBE": 307.22, "PBEsol": 307.22}}, "clean_face's_work_function_eV": {"r²SCAN": 5.14, "RPBE": 4.97, "PBEsol": 5.29}, "work_function_with_the_species_in_r²SCAN_eV": 5.04}, "lines": [{"line": "Si 2p3/2", "atom": "Si1", "which_is": "Si in SiH2, bonded to 2 H, and to 3 Rh of the surface", "atoms_like_it_with_itself": 1, "bond_lengths_ang": {"H": [1.83, 1.83], "surface Rh": [2.28, 2.37, 2.38]}, "height_over_the_clean_face's_outermost_heavy_atom_ang": 1.8, "binding_energy_eV": {"r²SCAN": 99.0, "RPBE": 99.08, "PBEsol": 99.2}, "shifts": [{"from": "free SiH2's Si bonded to 2 H", "eV": {"r²SCAN": -4.14, "RPBE": -4.24, "PBEsol": -3.93}, "initial-state_part_in_r²SCAN_eV": 0.49, "final-state_part_in_r²SCAN_eV": -4.63}], "in_r²SCAN": {"bader_charge_without_and_with_the_hole_e": [1.1, 0.29], "species'_gain_of_bader_electrons_with_the_hole": 1.5, "correction_for_the_hole's_images_already_included_eV": 0.0}}, {"line": "Rh 3d5/2", "atom": "Rh2", "which_is": "surface Rh bonded to H and 9 Rh, and to Si of the species", "atoms_like_it_with_itself": 2, "bond_lengths_ang": {"H": [1.63], "Rh": "2.65 to 2.77", "species Si": [2.37]}, "height_over_the_clean_face's_outermost_heavy_atom_ang": 0.1, "binding_energy_eV": {"r²SCAN": 307.28, "RPBE": 307.24, "PBEsol": 307.19}, "shifts": [{"from": "the substrate's own line", "eV": {"r²SCAN": 0.06, "RPBE": 0.02, "PBEsol": -0.03}, "initial-state_part_in_r²SCAN_eV": -0.23, "final-state_part_in_r²SCAN_eV": 0.29}], "in_r²SCAN": {"bader_charge_without_and_with_the_hole_e": [-0.2, -0.27], "correction_for_the_hole's_images_already_included_eV": 0.0}}, {"line": "Rh 3d5/2", "atom": "Rh3", "which_is": "surface Rh bonded to 9 Rh, and to Si of the species", "atoms_like_it_with_itself": 1, "bond_lengths_ang": {"Rh": "2.64 to 2.77", "species Si": [2.28]}, "height_over_the_clean_face's_outermost_heavy_atom_ang": 0.1, "binding_energy_eV": {"r²SCAN": 306.99, "RPBE": 306.96, "PBEsol": 306.93}, "shifts": [{"from": "the substrate's own line", "eV": {"r²SCAN": -0.23, "RPBE": -0.26, "PBEsol": -0.28}, "initial-state_part_in_r²SCAN_eV": -0.42, "final-state_part_in_r²SCAN_eV": 0.19}], "in_r²SCAN": {"bader_charge_without_and_with_the_hole_e": [-0.35, -0.39], "correction_for_the_hole's_images_already_included_eV": 0.0}}], "agreement_of_the_functionals": {"shifts_whose_sign_they_agree_on": 2, "shifts_whose_sign_they_disagree_on": 0, "other_shifts_within_0.1_eV_of_zero_in_one_or_more": 1, "their_mean_span": "0.15 eV, or 10% of the shifts' mean size"}, "clean_face's_top_atoms'_binding_energies_in_r²SCAN_eV": ["Rh bonded to 9 Rh, 0.0 Å deep: 306.79", "Rh bonded to 12 Rh, 2.2 Å deep: 307.41"], "structure": {"about": "In Å, with z along the outward normal. The atoms with lines are numbered, and the rest of the species and the slab's nearest atoms follow.", "cell_ang": [[10.714, 0.0, 0.0], [-5.357, 9.279, 0.0], [0.0, 0.0, 19.0]], "atoms": ["Si1 0.00 0.00 0.00", "Rh2 -1.37 0.94 -1.69", "Rh3 0.01 -1.46 -1.75", "H 1.40 1.18 -0.08", "H -1.40 1.17 -0.07", "Rh 1.39 0.93 -1.69", "Rh -1.33 -3.74 -1.83", "Rh 1.34 -3.74 -1.83", "Rh -4.02 0.90 -1.82", "Rh -2.68 3.23 -1.82", "Rh 1.34 -0.64 -3.95", "Rh -1.31 -0.65 -3.95", "Rh 2.72 -1.44 -1.81", "Rh 0.01 -2.99 -4.00", "Rh 0.01 3.26 -1.82", "Rh -2.70 -1.44 -1.81", "Rh -2.67 1.67 -3.97", "Rh 0.01 1.65 -3.95", "Rh 2.70 3.23 -1.82", "Rh 4.04 0.90 -1.82"]}, "run_times": ["the ground state of a slab in VASP, in PBEsol and then RPBE and then r²SCAN (67 atoms): 1,135 s on 16 vCPUs (AMD EPYC).", "a core hole of a slab in VASP, in PBEsol and then RPBE and then r²SCAN, 3 runs (67 atoms): 1,346 to 2,919 s each on 16 vCPUs (AMD EPYC)."]}